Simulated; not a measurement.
{"formula": "SiH3I", "space_group": "P2_1/c", "property": "relaxed structure and formation energy", "method": {"name": "r²SCAN+rVV10", "program": "dft", "known_error": "On molecular and organic crystals with hydrogen in our tests, none with a Hubbard U, it put 14 formation energies 0.1 eV per atom below their measured enthalpies, and made volumes 5% too small, on average. Its competing phases and elements may have used any of our builds. Put on one zero, their energies agreed within 0.13 meV per atom in nine of ten, but about one magnetic run in fifty ended in another state."}, "notes": ["The values with spin–orbit coupling rest on a further run, with no atom moved. All the others leave it out.", "The hull is built from a list of measured and predicted phases of these elements, in the same method. Most of those were relaxed by a learned potential and then loosely by DFT, which in a few left the potential's cell as it was.", "The formation energy leaves out zero-point energy, which matters with so much hydrogen.", "The cohesive energy is relative to free atoms, and not to free molecules.", "A label such as H1 counts that element's sites, in the structure's order.", "Our list of phases has no other structure of this formula, so none was compared.", "In a crystal of molecules, the gap in r²SCAN+rVV10 was typically 35 to 45% narrower than by G₀W₀ in our tests.", "With spin–orbit coupling a gap in r²SCAN+rVV10 is usually too narrow, so it needn't be nearer the real one than the gap without."], "structure": {"cell": {"a": 4.474, "b": 8.256, "c": 10.521, "beta": 102.49}, "sites": [["Si", "4e", 0.0598, 0.0721, 0.2932], ["H", "4e", 0.0869, 0.0375, 0.6275], ["H", "4e", 0.1669, 0.6673, 0.3003], ["H", "4e", 0.2785, 0.5138, 0.7301], ["I", "4e", 0.3659, 0.2292, 0.9435]], "relaxed_in": "r²SCAN+rVV10", "before_relaxation": {"source": "a measured one from the Crystallography Open Database", "space_group": "P2_1/c", "cell": {"a": 4.564, "b": 8.388, "c": 10.509, "beta": 103.13}, "sites": [["Si", "4e", 0.0705, 0.0717, 0.2936], ["H", "4e", 0.068, 0.016, 0.638], ["H", "4e", 0.162, 0.648, 0.301], ["H", "4e", 0.243, 0.508, 0.723], ["I", "4e", 0.3671, 0.2331, 0.9432]]}}, "values": {"formation_energy_eV_per_atom": -0.124, "energy_above_hull_meV_per_atom": 0, "cohesive_energy_eV_per_atom": 2.78, "band_gap_eV": 4.43, "gap_is_direct": false, "least_direct_gap_eV": 4.63, "density_g_per_cm3": 2.77, "volume_Å3_per_atom": 18.97, "magnetic_order": "none", "formation_energy_with_spin_orbit_eV_per_atom": -0.119, "band_gap_with_spin_orbit_eV": 4.22, "least_direct_gap_with_spin_orbit_eV": 4.42, "dimensions_of_bonding": 0, "is_polar": false, "nearest_neighbours_Å": {"Si–H": 1.48, "Si–I": 2.48}, "neighbours": {"Si": "3 H at 1.48 Å and 1 I at 2.48 Å [SiH₃I tetrahedron, angles 106 to 112°]", "H1": "1 Si at 1.48 Å", "H2": "1 Si at 1.48 Å", "H3": "1 Si at 1.48 Å", "I": "1 Si at 2.48 Å"}, "lowest_mixture_of_other_formulas": [{"formula": "SiH2I2", "space_group": "Fmm2", "share_of_atoms": 0.5, "formation_energy_eV_per_atom": -0.227, "structure_is_from": "our own calculations"}, {"formula": "H2", "space_group": "I4/mmm", "share_of_atoms": 0.4, "formation_energy_eV_per_atom": -0.004, "structure_is_from": "the Materials Project"}, {"formula": "Si", "share_of_atoms": 0.1}], "energy_above_that_mixture_meV_per_atom": -9}, "measured": ["Measured at 116 K: a = 4.564 Å, b = 8.388 Å, c = 10.509 Å and β = 103.13° (Acta Crystallographica C 44, 1337, 1988; COD 2020176). The relaxed volume is 3.2% smaller. In the measured cell, the relaxed fractional coordinates put every atom but H within 0.05 Å of its measured place, and every H within 0.24 Å. A measured place of H is often rough, above all where it was found with X-rays, which hardly see H and put it too near the atom that it is bonded to.", "Measured: volume 19.59 Å³/atom (diffraction)."], "notes_on_the_results": {"notes": ["DFT reaches this structure both by itself and after a learned potential has taken the relaxation's first steps. No distortion of lower symmetry was looked for, except any that an order of spins or orbitals brings, so the crystal may be unstable against one.", "The strongest bonds, judged by their lengths, form separate SiH₃I groups, and the shortest contact between those is H–H at 2.70 Å. Between atoms other than H it is Si–I at 3.74 Å.", "The formation energy is relative to diamond Si, H₂ molecules and solid I₂.", "No moments survive from a start with parallel spins.", "The band gap is indirect, from a point near k = (0.19, 0.25, −0.37) to a point near k = (0.5, 0.42, 0). The least direct gap lies at a point near k = (0.22, 0, −0.44). Here k is in the reciprocal axes of the conventional cell."]}, "run_times": {"relaxation_and_ground_state": ["r²SCAN+rVV10 single point, 2 runs (20 atoms, spin-polarised): 7 s (30 k-points) and 8 s (24 k-points) on 16 vCPUs (AMD EPYC).", "r²SCAN+rVV10 single point (20 atoms, 20 k-points): 11 s on 4 vCPUs (AMD EPYC).", "r²SCAN+rVV10 relaxation, 4 runs (20 atoms): from 7 s (30 k-points, 2 steps) to 17 s (24 k-points, 10 steps) on 16 vCPUs (AMD EPYC), summing to 43 s.", "r²SCAN+rVV10 single point with band energies, 3 runs (20 atoms, 30 k-points): from 8 s (bands at 67 k-points) to 11 s (bands at 66 k-points) on 16 vCPUs (AMD EPYC), summing to 29 s.", "r²SCAN+rVV10+SOC single point with band energies, 2 runs (20 atoms, 20 k-points): 15 s (bands at 15 k-points) and 18 s (with a search for the band edges over many further k-points) on 16 vCPUs (AMD EPYC).", "Together these used 33 vCPU-minutes."]}}